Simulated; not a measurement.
{"material": "amorphous Nb₅₅Ga₄₅ oxide", "nominal_atomic_percent": {"Ga": 14.75, "Nb": 18.03, "O": 67.21}, "how_its_cells_were_made": "The learned potential PET-MAD-S 1.6 cooled 6 melts of about 98 atoms (starting temperature 3300 to 3900 K) at 73 to 87 K/ps, with its pressure corrected to DFT's, to 45% of their starting temperature, and then to 300 K in a few ps. VASP, in r²SCAN+rVV10 without spin, then relaxed each glass's atoms and volume at 0 K. Springs kept the hot anions from pairing. So fast a quench leaves more disorder than a real glass has, and the composition may really crystallise or unmix.", "cell": "Number 4 of 6. One cell's values scatter about the glass's.", "atoms_in_the_cell": {"Ga": 15, "Nb": 17, "O": 65}, "structure": {"method": "A learned potential's quench, last relaxed in r²SCAN+rVV10 by our DFT code.", "cubic_cell_side_angstrom": 11.098, "positions_angstrom": {"Ga": [[8.97, 5.92, 4.12], [10.56, 6.72, 6.62], [4.26, 7.87, 6.28], [8.9, 3.92, 8.02], [8.88, 9.03, 5.11], [4.05, 2.99, 7.61], [0.25, 4.61, 2.53], [6.49, 10.36, 3.62], [0.9, 9.88, 1.59], [0.31, 1.67, 1.12], [0.28, 0.56, 8.1], [4.82, 0.96, 2.13], [6.49, 4.06, 0.65], [6.42, 7.51, 0.51], [6.54, 2.37, 8.98]], "Nb": [[4.15, 9.48, 10.81], [3.5, 8.68, 3.29], [5.26, 0.2, 6.5], [7.96, 1.33, 0.9], [9.97, 7.66, 1.15], [3.44, 3.79, 1.78], [2.29, 7.14, 0.72], [5.69, 6.19, 3.24], [8.17, 10.78, 8.29], [2.5, 5.95, 8.51], [0.01, 4.77, 10.49], [8.5, 7.24, 9.33], [1.91, 1.9, 4.09], [0.98, 9.58, 5.33], [3.03, 1.22, 10.27], [5.93, 5.48, 8.42], [0.74, 3.79, 7.04]], "O": [[3.59, 1.93, 3.11], [5.33, 7.79, 2.09], [5.16, 2.88, 1.31], [1.94, 0.39, 5.01], [9.19, 6.86, 2.56], [9.88, 6.42, 10.48], [3.92, 1.51, 6.54], [3.59, 7.64, 10.48], [1.1, 4.04, 9.15], [4.55, 4.76, 3.15], [0.78, 8.31, 0.46], [5.75, 3.69, 7.55], [3.01, 9.1, 1.27], [10.38, 9.95, 4.65], [6.71, 0.53, 2.2], [6.25, 0.49, 5.0], [2.77, 4.22, 7.33], [2.99, 8.88, 5.14], [1.61, 1.26, 9.15], [9.83, 0.07, 8.95], [1.67, 9.55, 3.25], [9.15, 7.18, 5.46], [3.14, 5.26, 0.75], [4.67, 10.3, 3.14], [10.07, 4.67, 6.77], [5.5, 6.61, 7.06], [10.2, 9.36, 1.83], [6.31, 0.56, 8.01], [0.01, 3.5, 0.91], [9.82, 7.55, 8.1], [1.42, 6.3, 10.07], [7.29, 1.09, 10.3], [0.4, 6.01, 1.3], [6.53, 6.78, 9.84], [7.87, 9.1, 9.0], [10.96, 2.23, 7.43], [8.27, 7.97, 0.23], [5.93, 9.23, 10.94], [4.36, 2.17, 9.29], [2.57, 2.55, 0.49], [8.42, 10.18, 6.6], [0.51, 1.57, 2.95], [1.91, 3.89, 2.91], [0.98, 5.82, 7.27], [5.03, 9.51, 6.66], [8.1, 2.33, 7.97], [9.68, 4.0, 9.71], [0.62, 7.82, 5.68], [1.4, 3.2, 5.4], [6.47, 5.75, 1.36], [1.32, 0.24, 0.56], [4.19, 0.28, 0.55], [7.96, 3.1, 1.25], [9.71, 0.91, 0.92], [0.8, 10.29, 7.06], [7.16, 5.58, 4.13], [7.51, 8.98, 3.94], [7.98, 5.6, 8.23], [2.66, 7.05, 2.6], [4.73, 7.4, 4.46], [4.18, 5.32, 9.17], [6.52, 3.96, 9.96], [3.06, 7.43, 7.63], [10.24, 4.67, 3.91], [3.49, 10.5, 9.43]]}}, "density": {"method": "The volume that VASP's r²SCAN+rVV10 gave after the learned potential's quench.", "known_error": "It was 4% from the measured density (root mean square) in 45 oxide glasses and dense films.", "g_per_cm3": 4.45}, "thermal_conductivity": {"method": "Calculated by the harmonic theory of Allen and Feldman, in r²SCAN+rVV10 without spin, by our plane-wave PAW DFT code. That relaxed the cell's atoms again at its volume, to 0.003 eV/Å, and found its force constants by perturbation theory, at 500 eV and Γ. They were interpolated to 4×4×4 wavevectors, with the long-ranged forces of the Born charges. A mode's diffusivity sums its couplings to the others by the heat flux, and we gave that sum's delta function a Gaussian's standard deviation of 1.1 meV, which is four spacings of the lower half of the modes. The modes have Bose–Einstein statistics, and the structure is frozen at every temperature. Anharmonicity, the long free paths of sound waves, any electrons' heat and a film's interfaces are left out.", "known_error": "It usually reads low, and it failed its check on films. For about 55 bulk oxide glasses at room temperature, it gave a median 0.8 of the measured value, and 0.65 to 1.1 for eight in ten. About a quarter of those were measured as diffusivities, which we multiplied by our own heat capacities. For 19 oxide and nitride films the median was 0.8 too, but that range was 0.5 to 1.6, and it predicted the changes between one laboratory's films no better than assuming none. In–Zn and In–Ga–Zn oxides read 0.45 to 0.75, and no oxide of Hf or Zr could be checked. Other temperatures are nearly unchecked, and the cold values can be much lower still, as Si₃N₄'s was at 100 K.", "at_300_k_w_per_m_k": 0.707, "along_x_y_and_z_at_300_k_w_per_m_k": [0.722, 0.733, 0.667], "by_temperature_w_per_m_k": {"100 K": 0.38, "150 K": 0.505, "200 K": 0.594, "250 K": 0.659, "300 K": 0.707, "400 K": 0.771, "500 K": 0.808, "600 K": 0.832}}, "dielectric_response": {"method": "Perturbation theory in r²SCAN+rVV10 by our DFT code, on a shifted 2×2×2 mesh, with the ions' part from the harmonic modes at Γ. One soft mode can dominate that part in a cell.", "known_error": "These weren't themselves checked against measurements. In 356 oxide cells both constants were a median 2% above those of a method in VASP, whose static constant erred by about 25% against measured oxides. That one was 1.6 to 1.8 times too high for five of nine films with much La or Zr, and only 0.4 to 0.6 of the four highest measured constants, those of Nb₂O₅, SrTa₂O₆, LaLuO₃ and a bismuth borate.", "electronic_dielectric_constant": 3.82, "static_dielectric_constant": 13.0, "mean_born_charges_e": {"Ga": 3.28, "Nb": 5.32, "O": -2.15}}, "run_times": ["r²SCAN+rVV10 relaxation, perturbation theory with a field and Allen–Feldman sums in our DFT code (97 atoms): 567 s on 16 vCPUs (AMD EPYC)."]}